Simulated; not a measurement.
{"reaction": "GaBr3(NHMe2) → GaBr3 + HNMe2", "what": "Loss of NHMe2 from tribromo(dimethylamine)gallium as a neutral molecule, in the gas", "ligands": {"NHMe2": "dimethylamine"}, "about": "Each species is calculated as one uncharged molecule in vacuum, in its lowest form found, whatever its form in a real solid, liquid or vapour. Molecules are chosen to fill series, and some have never been made.", "series": ["Loss of NHMe2 from MBr3(NHMe2) as a neutral molecule, in the gas", "Loss of L from GaBr3L as a neutral molecule, in the gas", "Loss of NHMe2 from Ga(NHMe2)Z3 as a neutral molecule, in the gas"], "method": {"program": "The DFT code, in Gaussian basis sets, with all electrons and scalar relativity (X2C).", "structures": "Shapes, conformers and spins were searched with the learned potential OrbMol-v2. The lowest few of each spin were then relaxed in PBE0-D3(BJ), which also gave the harmonic vibrations. That used x2c-TZVPPall on C and H, and the energies' basis on other atoms.", "energies": "Single points on those structures, each with a search for lower electronic states, in x2c-TZVPPall (quadruple zeta from K on) with added diffuse functions, and with no counterpoise correction. Open shells are unrestricted, and so is a singlet where that lowers it. Each species has the spin that is lowest in ωB97M-V, which is the main method. ωB97M(2) is a double hybrid.", "CCSD(T)": "On restricted Hartree–Fock orbitals, in x2c-TZVPPall, plus MP2's change on going to x2c-QZVPPall with added diffuse functions. Hf to Hg instead have cc-pwCVTZ-PP and cc-pwCVQZ-PP, with core potentials. The valence is correlated, with any shells just under it, and the rest is frozen. It isn't extrapolated to a complete basis.", "thermal_terms": "An ideal gas at 1 bar, of rigid rotors with PBE0-D3(BJ)'s unscaled harmonic vibrations. The entropy of modes under about 100 cm⁻¹ is damped by Grimme's formula. Only one conformer counts, so entropies and free energies of floppy molecules are rough. All the methods share these terms, and the spin–orbit shift.", "charges_and_bond_orders": "Intrinsic charges and spin populations come from the DFT code's own form of intrinsic atomic orbitals, and bond orders are Wiberg–Mayer indices in similar orbitals.", "spin_orbit_coupling": "Only degenerate radicals' first-order lowering is counted, from their PBE0 orbitals, or for a free atom from the DFT code's built-in PBE atom."}, "check_against_measurements": "On 25 measured binding enthalpies of neutral ligands (mostly CO on transition metals, and amines and ethers on group 13), ωB97M-V is off by a mean of 13 kJ/mol (12%), and misses the marks that were set beforehand. Its changes between like molecules are 52% off, and 23 of the 27 clear ones have the right sign. The other methods' mean errors are PBE0-D3(BJ) 14% (a miss), r²SCAN-D4 17% (a miss), ωB97M(2) 27% (a miss), CCSD(T) 9.9% on 18. CCSD(T)'s leaves out 2 cases with a free Cu atom or opposed spins, withheld by a rule made after this check showed that such values can be far off.", "check_of_the_search": "Of 139 random reactions that were searched again, with 2.5 times the effort and other random starts, 0 of 263 species and 2 of 32 saddles came out over 4 kJ/mol lower. The largest fall in a barrier was 41 kJ/mol (13%). The reaction enthalpies moved by a mean of 0.1 kJ/mol (0.04%). That leaves out 1 whose repeat hadn't ended.", "products_less_reactants": {"enthalpy_at_298_K_kJ_per_mol": {"ωB97M-V": 148.7, "PBE0-D3(BJ)": 146.4, "r²SCAN-D4": 146.2, "ωB97M(2)": 153.3, "CCSD(T)": 156.2}, "agreement": "The 5 values agree on its sign. They span 10 kJ/mol, or 7% of ωB97M-V's.", "its_parts_kJ_per_mol": {"ωB97M-V electronic energy": 158.7, "spin–orbit shift": 0.0, "PBE0-D3(BJ) zero-point energy": -10.3, "heating to 298 K": 0.3}, "PBE0-D3(BJ)_entropy_at_298_K_J_per_mol_K": 167, "ωB97M-V_Gibbs_energy_at_1_bar_kJ_per_mol": {"298 K": 99, "500 K": 64, "700 K": 29}, "D3(BJ)_dispersion's_part_of_PBE0's_value_kJ_per_mol": 20.9}, "the_broken_bond_in_PBE0-D3(BJ)": {"ligand": "NHMe2", "distances_Å": {"Ga–N": 2.059}, "bond_order": 0.46, "relaxed_force_constant_N_per_m": 128, "ligand's_intrinsic_charge_e": 0.32, "ligand's_Bader_charge_e": 0.16, "electronic_energy_to_part_the_unrelaxed_fragments_kJ_per_mol": 191, "their_relaxation_afterwards_kJ_per_mol": {"the rest": -31, "the ligand": -4}}, "ceilings_on_the_rate": {"method": "A rough ceiling, as no path was searched: the equilibrium constant, times the rate at which the two products would rejoin if every collision of hard spheres 5 Å across did so, and at most kT/h. A barrier to rejoining, a change of spin or the need to line up makes the real rate lower, perhaps by powers of ten. It's the forward rate alone, in the high-pressure limit, so a small molecule at a reactor's pressure can be far slower, and a surface far faster. The rates aren't checked against measurements, and an error of 10 kJ/mol changes one 8-fold at 300 °C. The methods share their entropies, whose error can be tenfold too, and isn't in the spread.", "200 °C": {"log10_of_the_rate_per_s": {"ωB97M-V": 2.2, "PBE0-D3(BJ)": 2.5, "r²SCAN-D4": 2.5, "ωB97M(2)": 1.7, "CCSD(T)": 1.4}, "spread_across_methods_in_powers_of_ten": 1.1, "in_ωB97M-V": {"set_by": "the products' parting", "ΔH_kJ_per_mol": 147, "log10_of_the_prefactor_of_exp(−ΔH/RT)_per_s": 18.4}}, "300 °C": {"log10_of_the_rate_per_s": {"ωB97M-V": 5.1, "PBE0-D3(BJ)": 5.3, "r²SCAN-D4": 5.3, "ωB97M(2)": 4.7, "CCSD(T)": 4.4}, "spread_across_methods_in_powers_of_ten": 0.9, "in_ωB97M-V": {"set_by": "the products' parting", "ΔH_kJ_per_mol": 145, "log10_of_the_prefactor_of_exp(−ΔH/RT)_per_s": 18.3}}, "400 °C": {"log10_of_the_rate_per_s": {"ωB97M-V": 7.1, "PBE0-D3(BJ)": 7.3, "r²SCAN-D4": 7.3, "ωB97M(2)": 6.7, "CCSD(T)": 6.5}, "spread_across_methods_in_powers_of_ten": 0.8, "in_ωB97M-V": {"set_by": "the products' parting", "ΔH_kJ_per_mol": 144, "log10_of_the_prefactor_of_exp(−ΔH/RT)_per_s": 18.3}}}, "species": [{"species": "GaBr3(NHMe2)", "name": "tribromo(dimethylamine)gallium", "formula": "C2H7Br3GaN", "spin": "singlet", "starts_relaxed": {"by the learned potential": 32, "by DFT, until clearly higher": 1}, "in_PBE0-D3(BJ)": {"bonds_to_the_centre": [{"ligand": "Br", "count": 3, "distances_Å": {"Ga–Br": 2.301}, "bond_order": 0.91, "relaxed_force_constant_N_per_m": 181, "ligand's_intrinsic_charge_e": -0.3}, {"ligand": "NHMe2", "count": 1, "distances_Å": {"Ga–N": 2.059}, "bond_order": 0.46, "relaxed_force_constant_N_per_m": 128, "ligand's_intrinsic_charge_e": 0.32}], "angles_degrees": {"Br–Ga–Br": [115, 116], "Br–Ga–N": [102]}, "centre's_charge_e": {"intrinsic": 0.58, "Bader": 1.49}, "dipole_moment_D": 6.31, "highest_filled_level_eV": -7.87, "orbital_gap_eV": 6.79, "zero_point_energy_kJ_per_mol": 260.5, "entropy_at_298_K_J_per_mol_K": 460, "strongest_harmonic_infrared_bands_[cm⁻¹,km/mol]": [[315, 110], [930, 46], [1044, 76], [1507, 37], [3058, 54]], "atoms_Å": "Ga 0.000 0.000 0.000; Br 0.086 -0.698 -2.191; Br -0.523 -1.604 1.566; Br -0.966 2.056 0.379; C 2.523 1.464 -0.406; N 1.981 0.375 0.421; C 2.801 -0.842 0.331; H 1.913 2.355 -0.273; H 3.559 1.674 -0.131; H 2.481 1.158 -1.451; H 1.961 0.682 1.390; H 2.390 -1.603 0.991; H 3.836 -0.627 0.606; H 2.767 -1.207 -0.694"}}, {"species": "GaBr3", "name": "gallium tribromide", "formula": "Br3Ga", "spin": "singlet", "starts_relaxed": {"by the learned potential": 16, "by DFT, until clearly higher": 3}, "in_PBE0-D3(BJ)": {"bonds_to_the_centre": [{"ligand": "Br", "count": 3, "distances_Å": {"Ga–Br": 2.251}, "bond_order": 1.05, "relaxed_force_constant_N_per_m": 221, "ligand's_intrinsic_charge_e": -0.2}], "angles_degrees": {"Br–Ga–Br": [120]}, "centre's_charge_e": {"intrinsic": 0.61, "Bader": 1.4}, "dipole_moment_D": 0.0, "highest_filled_level_eV": -8.67, "orbital_gap_eV": 6.29, "zero_point_energy_kJ_per_mol": 7.2, "entropy_at_298_K_J_per_mol_K": 355, "strongest_harmonic_infrared_bands_[cm⁻¹,km/mol]": [[111, 4], [349, 129]], "atoms_Å": "Ga 0.000 0.000 0.000; Br 0.598 -1.378 -1.676; Br -0.030 2.226 -0.329; Br -0.569 -0.849 2.005"}}, {"species": "HNMe2", "name": "dimethylamine", "formula": "C2H7N", "smiles": "CNC", "spin": "singlet"}], "run_times": ["search over shapes, conformers and spins, with the learned potential OrbMol-v2, 3 runs (4 to 14 atoms): 16 to 77 s each on 4 vCPUs (AMD EPYC, Intel Xeon).", "PBE0-D3(BJ) relaxations and vibrations, in the DFT code (14 atoms): 302 s on 8 vCPUs (AMD EPYC).", "single points in four functionals, with PBE0's charges and bond orders, in the DFT code (14 atoms): 161 s on 8 vCPUs (Intel Xeon).", "PBE0-D3(BJ) relaxations and vibrations, in the DFT code, 2 runs (4 to 10 atoms): 17 to 244 s each on 4 vCPUs (AMD EPYC).", "single points in four functionals, with PBE0's charges and bond orders, in the DFT code, 2 runs (4 to 10 atoms): 28 to 42 s each on 4 vCPUs (AMD EPYC).", "CCSD(T) in a triple-zeta basis, and MP2 in a quadruple-zeta one, in the DFT code, 2 runs (4 to 14 atoms): 26 to 568 s each on 16 vCPUs (AMD EPYC).", "CCSD(T) in a triple-zeta basis, and MP2 in a quadruple-zeta one, in the DFT code (10 atoms): 11 s on 8 vCPUs (AMD EPYC).", "PBE0-D3(BJ) single points of the two unrelaxed fragments, in the DFT code (4 atoms): 18 s on 4 vCPUs (AMD EPYC)."]}